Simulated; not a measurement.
{"formula": "C44H22F4N4", "space_group": "P-1", "property": "band gap", "method": {"name": "HSE06, without phonons or spin–orbit coupling, but for the values that name the coupling", "program": "dft", "known_error": ""}, "notes": ["Coordinates of k are in the reciprocal axes of the conventional cell."], "caution": "The crystal's structure or ground state is in some doubt; see the notes after the results.", "values": {"band_gap_eV": 0.8, "gap_type": "direct", "valence_top_at": "zone-boundary point k = (0, 0.5, 0)", "conduction_bottom_at": "zone-boundary point k = (0, 0.5, 0)", "least_direct_gap_eV": 0.8, "band_gap_with_spin_orbit_eV": 0.8}, "structure": {"cell": {"a": 6.861, "b": 9.3, "c": 11.736, "alpha": 84.2, "beta": 84.95, "gamma": 89.68}, "sites": [["C", "2i", 0.0622, 0.1257, 0.0385], ["C", "2i", 0.0264, 0.1852, 0.7219], ["C", "2i", 0.0188, 0.5846, 0.3923], ["C", "2i", 0.0381, 0.6694, 0.2847], ["C", "2i", 0.0631, 0.354, 0.5085], ["C", "2i", 0.0819, 0.4385, 0.4008], ["C", "2i", 0.1071, 0.1262, 0.6259], ["C", "2i", 0.1277, 0.208, 0.5174], ["C", "2i", 0.1226, 0.606, 0.1873], ["C", "2i", 0.1384, 0.903, 0.9536], ["C", "2i", 0.1982, 0.0308, -0.0067], ["C", "2i", 0.166, 0.3778, 0.3016], ["C", "2i", 0.185, 0.465, 0.1955], ["C", "2i", 0.2115, 0.1501, 0.4168], ["C", "2i", 0.2299, 0.2317, 0.3128], ["C", "2i", 0.2831, 0.8004, 0.9027], ["C", "2i", 0.3804, 0.3874, 0.8212], ["C", "2i", 0.4172, 0.5618, 0.5947], ["C", "2i", 0.4362, 0.6414, 0.4906], ["C", "2i", 0.4613, 0.334, 0.7186], ["C", "2i", 0.4798, 0.415, 0.6113], ["C", "2i", 0.4764, 0.8112, 0.2631], ["H", "2i", 0.01, 0.1205, 0.8044], ["H", "2i", 0.1119, 0.2255, 0.0669], ["H", "2i", 0.1565, 0.0148, 0.6327], ["H", "2i", 0.1372, 0.6713, 0.1051], ["H", "2i", 0.2615, 0.039, 0.4232], ["H", "2i", 0.252, 0.421, 0.1194], ["H", "2i", 0.3528, 0.0567, -0.0118], ["H", "2i", 0.2138, 0.6983, 0.891], ["H", "2i", 0.2946, 0.1845, 0.2377], ["H", "2i", 0.403, 0.7763, 0.9572], ["H", "2i", 0.3497, 0.8471, 0.8192], ["N", "2i", 0.3167, 0.4209, 0.9094], ["N", "2i", 0.4272, 0.9292, 0.2408], ["F", "2i", 0.3355, 0.6236, 0.6842], ["F", "2i", 0.3718, 0.7769, 0.4842]], "relaxed_in": "r²SCAN+rVV10", "starting_structure": "a measured one from the Crystallography Open Database"}, "ground_state": {"method": "r²SCAN+rVV10", "program": "dft", "energy_above_hull_meV_per_atom": 310, "band_gap_eV": 0.53, "magnetic_order": "none"}, "notes_on_the_results": {"notes": ["Spin–orbit coupling doesn't change the gap in r²SCAN on this structure, and so is taken not to change HSE06's.", "The remaining notes are on the crystal's structure and ground state.", "The crystal's relaxation moved far from the starting structure.", "Its volume ends 6% smaller than in the measured structure from which it began. The calculation leaves out thermal and zero-point expansion."]}, "run_times": {"this_property": ["HSE06 single point with band energies (74 atoms, 12 k-points, bands at 5 k-points): 59 s on 32 vCPUs (Intel Xeon).", "r²SCAN single point, 2 runs (74 atoms): 12 s (12 k-points) and 20 s (60 k-points) on 16 vCPUs.", "r²SCAN single point with band energies, 3 runs (74 atoms, 36 k-points): from 29 s (bands at 38 k-points) to 1.8 min (bands at 112 k-points) on 16 vCPUs, summing to 3.3 min.", "r²SCAN+SOC single point with band energies (74 atoms, 24 k-points, with a search for the band edges over many further k-points): 66 s on 16 vCPUs (Intel Xeon).", "Together these used 1.8 vCPU-hours.", "Of these, the runs added for a study of the band edges with spin–orbit coupling (methods run: r²SCAN, r²SCAN+SOC) used 78 vCPU-minutes.", "A calculation may also rest on runs that weren't added for it."]}}